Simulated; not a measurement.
{"formula": "YIr2Si2", "space_group": "P4/nmm", "property": "orbital make-up of the electronic states", "method": {"name": "r²SCAN, with Löwdin's projections of the states", "program": "our DFT code", "known_error": "In our tests on 61 crystals, our DFT code and VASP agreed within 0.05 eV on a centre and 1 point on a share nine times in ten, but another choice of orbitals often changes a share by 10 to 60% of itself, and typically moves a centre by 0.1 eV, or by 0.3 for an early metal's d and 0.7 for a metal's p."}, "notes": ["Our DFT code projects the states on free atoms' orbitals, made orthogonal by Löwdin's method, and our own script averages over energy, so counts and shares are approximate.", "A shell's centre is the mean energy of the middle 80% of its filled states, over all its element's atoms, and its marks are the means around their 10% and 90% points. Its count includes its share of the bonds, so a formally empty shell has one too.", "Energies are from the Fermi level, and states are counted down to −12 eV, or −17 for Y 4d and Si 3p. A shell may have gaps between its marks, so its centre is a mean and needn't be a level. Weight in a distant band can pull a mark far out, and the centre too.", "Densities of states are of both spins, and are converged to about 5%, except beside narrow peaks and in dips. Those at the Fermi level are averaged over about 0.1 eV, so beside a steep edge they take in its tail.", "The rest of the states lies in shells that aren't named, such as most elements' outer s, or in no orbital, as between the atoms. Most metals' empty p shells aren't projected on, so their neighbours' counts and shares take in part of that weight.", "The d shell of Y is wide enough to take in part of the neighbours' states, so its weight in the filled states and at the Fermi level can be too high.", "These states are calculated without spin–orbit coupling, which would split Ir 5d.", "The remaining notes are on the crystal's structure and ground state.", "A real form can lie above another if it is made at high pressure or temperature. DFT can also misrank two forms, as r²SCAN puts rutile above anatase, and hcp Co above bcc."], "caution": "The crystal's structure or ground state is in some doubt; see the notes after the results.", "values": {"filled_shells": {"Y 4d": {"electrons_per_atom": 2.1, "centre_eV": -2.98, "lower_mark_eV": -8.2, "upper_mark_eV": -0.3}, "Ir 5d": {"electrons_per_atom": 8.1, "centre_eV": -3.51, "lower_mark_eV": -6.1, "upper_mark_eV": -1.5}, "Si 3p": {"electrons_per_atom": 2.8, "centre_eV": -4.34, "lower_mark_eV": -7.2, "upper_mark_eV": -0.8}}, "states_at_the_fermi_level_per_eV_per_atom": 0.44, "mean_states_per_eV_per_atom_in_ranges_from_the_fermi_level": {"−1.5 to 0 eV": 0.48, "−0.3 to 0 eV": 0.51, "0 to 0.3 eV": 0.37, "0 to 1.5 eV": 0.37}, "shares_at_the_fermi_level_percent": {"Ir 5d": 32, "Y 4d": 29, "Si 3p": 28, "the rest": 11}, "states_at_the_fermi_level_per_eV_per_atom_of_its_element": {"Y 4d": 0.64, "Ir 5d": 0.35, "Si 3p": 0.31}}, "structure": {"origin_choice": 2, "cell": {"a": 4.108, "c": 9.819}, "sites": [["Y", "2c", 0.25, 0.25, 0.2541], ["Ir", "2a", 0.75, 0.25, 0], ["Ir", "2c", 0.25, 0.25, 0.6288], ["Si", "2b", 0.75, 0.25, 0.5], ["Si", "2c", 0.25, 0.25, 0.8696]], "relaxed_in": "r²SCAN", "starting_structure": "a measured one from the Crystallography Open Database"}, "ground_state": {"method": "r²SCAN", "program": "our DFT code", "energy_above_hull_meV_per_atom": 28, "magnetic_order": "none"}, "notes_on_the_results": {"notes": ["Within 1.5 eV of the Fermi level the density of states, per eV and atom and averaged over about 0.1 eV, is highest (0.56) at −0.35 eV. Within 1.5 eV of the Fermi level it is lowest (0.30) at +0.45 eV.", "The remaining notes are on the crystal's structure and ground state.", "The crystal lies 28 meV per atom above another structure of this formula, one from the Materials Project in space group I4/mmm."]}, "run_times": {"this_property": ["Our DFT code, r²SCAN single point with density of states (10 atoms, 324 k-points, 1,792-point k-mesh for the density of states): 14 s on 16 vCPUs (AMD EPYC)."]}}